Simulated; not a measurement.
{"formula": "Ti6WIn", "space_group": "R-3m", "property": "magnetic moments under pressure", "method": {"name": "r²SCAN, from cells of slightly less and more volume with the shape and atoms relaxed, at 0 K", "program": "dft", "known_error": "In our tests of r²SCAN on three strongly magnetic metals, the net moment's fall with pressure was within 12% of the measured one in two of them, but three times too small in YFe₂, and in 29 crystals whose d ln m/d ln V was 1 or more, another meta-GGA found no magnetic order in half, and typically differed by a factor of two in the rest."}, "notes": ["The values leave out spin–orbit coupling.", "The remaining notes are on the crystal's structure and ground state.", "r²SCAN can give a metal moments that are too large, or that the real one lacks, and can choose the wrong order."], "values": {"log_moment_slope_with_log_volume": 1.04, "hydrostatic_bulk_modulus_GPa": 115}, "structure": {"cell": {"a": 4.651, "c": 22.636}, "sites": [["Ti", "6c", 0, 0, 0.1165], ["Ti", "6c", 0, 0, 0.2485], ["Ti", "6c", 0, 0, 0.3674], ["W", "3a", 0, 0, 0], ["In", "3b", 0, 0, 0.5]], "relaxed_in": "r²SCAN", "starting_structure": "a calculated one from the Alexandria database"}, "ground_state": {"method": "r²SCAN", "program": "dft", "energy_above_hull_meV_per_atom": 14, "magnetic_order": "antiferromagnetic"}, "notes_on_the_results": {"notes": ["With 2% less and more volume (steps of 0.02 in ln V), and the shape and atoms relaxed, in the same magnetic order, the pressure changes by +2.40 and −2.21 GPa, which is a bulk modulus of 115 GPa. Each 1% of volume changes a by 0.31% and c by 0.38%.", "The integral of the spin density's size, which is 0.88 μB per atom, changes by −2.08% when squeezed and by +2.06% when stretched, so d ln m/d ln V is 1.04."]}, "run_times": {"this_property": ["r²SCAN relaxation in a fixed cell, 5 runs (16 atoms, 392 k-points, spin-polarised): from 34 s (1 step) to 2.4 min (5 steps) on 16 vCPUs (Intel Xeon), summing to 6.8 min."]}}